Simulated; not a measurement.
{"formula": "C3H7Br2NO2Pb", "space_group": "P2_1/c", "property": "band gap", "method": {"name": "HSE06, without phonons or spin–orbit coupling, but for the values that name the coupling", "program": "dft", "known_error": "In our tests on ten halides of Tl or Pb, HSE06 without spin–orbit coupling missed the measured gap by 0.3 eV on average, either way."}, "notes": ["The change that spin–orbit coupling makes to the gap is from HSE06 made self-consistent with it.", "In our tests on five halides of Tl or Pb, HSE06's gap with the coupling was 0.4 to 1.0 eV narrower than the measured one.", "Coordinates of k are in the reciprocal axes of the conventional cell."], "structure": {"cell": {"a": 5.984, "b": 16.506, "c": 8.263, "beta": 100.39}, "sites": [["N", "4e", 0.1278, 0.1001, 0.3018], ["H", "4e", 0.0098, 0.7027, 0.1056], ["H", "4e", 0.0842, 0.0531, 0.2202], ["H", "4e", 0.1368, 0.5818, 0.9639], ["H", "4e", 0.1613, 0.6678, 0.2969], ["H", "4e", 0.2099, 0.076, 0.4136], ["H", "4e", 0.2386, 0.1369, 0.2532], ["H", "4e", 0.3632, 0.642, 0.0606], ["Pb", "4e", 0.4614, 0.1166, 0.8798], ["C", "4e", 0.0746, 0.649, 0.1755], ["C", "4e", 0.2283, 0.601, 0.084], ["C", "4e", 0.3394, 0.529, 0.1788], ["O", "4e", 0.335, 0.0394, 0.6093], ["O", "4e", 0.4346, 0.5383, 0.3275], ["Br", "4e", 0.0429, 0.5981, 0.6255], ["Br", "4e", 0.3917, 0.2477, 0.6317]], "relaxed_in": "r²SCAN+rVV10", "starting_structure": "a measured one from the Crystallography Open Database"}, "values": {"band_gap_eV": 3.22, "gap_type": "direct", "valence_top_at": "zone-boundary point k = (0.5, 0, 0)", "conduction_bottom_at": "zone-boundary point k = (0.5, 0, 0)", "least_direct_gap_eV": 3.22, "band_gap_with_spin_orbit_eV": 2.65, "least_direct_gap_with_spin_orbit_eV": 2.65}, "ground_state": {"method": "r²SCAN+rVV10", "program": "dft", "energy_above_hull_meV_per_atom": 86, "band_gap_eV": 2.77, "band_gap_with_spin_orbit_eV": 2.24, "magnetic_order": "none"}, "run_times": {"this_property": ["HSE06 single point with band energies, 2 runs (64 atoms): 24 s (6 k-points, bands at 1 k-point) and 34 s (12 k-points, bands at 3 k-points) on 32 vCPUs (AMD EPYC).", "HSE06+SOC single point with band energies (64 atoms, 6 k-points, bands at 1 k-point): 1.8 min on 32 vCPUs (AMD EPYC).", "Together these used 88 vCPU-minutes."]}}